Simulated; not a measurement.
{"formula": "RbTmSeS", "space_group": "R3m", "property": "band gap", "method": {"name": "HSE06, without phonons or spin–orbit coupling", "program": "our DFT code", "known_error": "In our tests on six semiconductors with 4f electrons in the core, HSE06's gap was narrower than the measured one, mostly an edge of absorption, by 0.35 eV on average and by up to 0.6."}, "notes": ["Real 4f levels can lie within the gap, and absorb light below it.", "Coordinates of k are in the reciprocal axes of the conventional cell.", "The remaining notes are on the crystal's structure and ground state.", "Tm is calculated as trivalent, with its 4f electrons held in the core, so their moment and levels are left out. Its PAW file is pslibrary's, regenerated with an added f projector that was set by agreement with VASP.", "Tm's empty 4f level may really lie below the conduction band, and narrow the gap."], "structure": {"cell": {"a": 4.054, "c": 23.242}, "sites": [["Rb", "3a", 0, 0, 0], ["Tm", "3a", 0, 0, 0.4948], ["Se", "3a", 0, 0, 0.2294], ["S", "3a", 0, 0, 0.7674]], "relaxed_in": "r²SCAN+rVV10", "starting_structure": "a calculated one from the Open Quantum Materials Database"}, "values": {"band_gap_eV": 2.88, "gap_type": "indirect", "valence_top_at": "Γ", "conduction_bottom_at": "zone-boundary point k = (0, 0.5, 1)", "least_direct_gap_eV": 3.76, "least_direct_gap_at": "zone-boundary point k = (0, 0.5, 1)"}, "ground_state": {"method": "r²SCAN+rVV10", "program": "our DFT code", "energy_above_hull_meV_per_atom": 5, "band_gap_eV": 2.36, "magnetic_order_without_4f_moments": "none"}, "run_times": {"this_property": ["Our DFT code, HSE06 single point with band energies (4 atoms, 100 k-points, bands at 2 k-points): 35 s on 16 vCPUs (Intel Xeon)."]}}